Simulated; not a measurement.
{"formula": "AuSb(PO4)2", "space_group": "C2/m", "property": "Bader charges", "method": {"name": "r²SCAN, with Bader's analysis of the density", "program": "our DFT code", "known_error": "In our tests on over 100 crystals, our DFT code's and VASP's mean charges of an element differed by 0.01 e in the median, and by about 0.3 e at most, in perchlorates, where our DFT code's match a calculation with all the electrons."}, "notes": ["Sites are numbered by element in the order of the structure's list, and are given only where an element's atoms differ by 0.05 e or more.", "A Bader charge is not an oxidation state: in a salt it's usually smaller, and in an alloy it also counts how the atoms share the space.", "Our own script averages the atoms' charges, and gives any maximum of the density on a bond between two like atoms of a non-metal or metalloid to those atoms.", "The values leave out spin–orbit coupling.", "The remaining notes are on the crystal's structure and ground state.", "In our tests on compounds of Rh, Ir, Pd, Pt or Au with oxygen or a halogen, the gap in r²SCAN was typically 30 to 50% narrower than HSE06's, which may itself be too wide.", "With spin–orbit coupling a gap in r²SCAN is usually too narrow, so it needn't be nearer the real one than the gap without."], "values": {"mean_charges_e": {"Au": 0.61, "Sb": 3.29, "P": 3.9, "O": -1.46}, "charges_of_unlike_sites_e": {"O1": -1.49, "O2": -1.43, "O3": -1.47}, "mean_basin_volumes_Å3": {"Au": 31.0, "Sb": 8.4, "P": 2.8, "O": 15.5}}, "structure": {"cell": {"a": 8.319, "b": 5.212, "c": 8.458, "beta": 100.99}, "sites": [["Au", "2a", 0, 0, 0], ["Sb", "2c", 0, 0, 0.5], ["P", "4i", 0.3169, 0, 0.3076], ["O", "4i", 0.2174, 0, 0.4446], ["O", "4i", 0.2245, 0, 0.1393], ["O", "8j", 0.0688, 0.2614, 0.6654]], "relaxed_in": "r²SCAN", "starting_structure": "a calculated one from the Alexandria database"}, "ground_state": {"method": "r²SCAN", "program": "our DFT code", "energy_above_hull_meV_per_atom": 30, "magnetic_order": "none"}, "notes_on_the_results": {"notes": ["The basins leave out 6% of the cell, where the density is under 0.001 electrons per bohr³."]}, "run_times": {"this_property": ["Our DFT code, r²SCAN single point with Bader charges (12 atoms, 240 k-points): 29 s on 4 vCPUs (AMD EPYC)."]}}